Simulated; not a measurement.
{"formula": "Y2CuZn5", "space_group": "Cmcm", "property": "Bader charges", "method": {"name": "r²SCAN, with Bader's analysis of the density", "program": "our DFT code", "known_error": "In our tests on over 100 crystals, our DFT code's and VASP's mean charges of an element differed by 0.01 e in the median, and by about 0.3 e at most, in perchlorates, where our DFT code's match a calculation with all the electrons."}, "notes": ["Sites are numbered by element in the order of the structure's list, and are given only where an element's atoms differ by 0.05 e or more.", "A Bader charge is not an oxidation state: in a salt it's usually smaller, and in an alloy it also counts how the atoms share the space.", "Our own script averages the atoms' charges, and gives any maximum of the density on a bond between two like atoms of a non-metal or metalloid to those atoms.", "Electrons between the atoms, as in an electride, count as an atom's unless the density has a maximum there."], "structure": {"cell": {"a": 4.212, "b": 15.777, "c": 8.763}, "sites": [["Y", "4a", 0, 0, 0], ["Y", "4c", 0, 0.1957, 0.25], ["Cu", "4c", 0, 0.5544, 0.25], ["Zn", "4c", 0, 0.4009, 0.25], ["Zn", "8f", 0, 0.188, 0.6071], ["Zn", "8f", 0, 0.353, 0.5238]], "relaxed_in": "r²SCAN", "starting_structure": "a calculated one from the Alexandria database"}, "values": {"mean_charges_e": {"Y": 1.67, "Cu": -0.99, "Zn": -0.47}, "charges_of_unlike_sites_e": {"Y1": 1.71, "Y2": 1.64, "Zn1": -0.28, "Zn2": -0.47, "Zn3": -0.57}, "mean_basin_volumes_Å3": {"Y": 16.5, "Cu": 22.3, "Zn": 18.1}}, "ground_state": {"method": "r²SCAN", "program": "our DFT code", "energy_above_hull_meV_per_atom": 57, "magnetic_order": "none"}, "run_times": {"this_property": ["Our DFT code, r²SCAN single point with Bader charges (16 atoms, 288 k-points): 32 s on 16 vCPUs (Intel Xeon)."]}}